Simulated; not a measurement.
{"formula": "BaH2TeO2F4", "space_group": "Pmn2_1", "property": "surface energy and band edges", "of": {"face": "(1 1 0)", "termination": "half a plane of H2F2, with F at 0.31 Å beneath it as cut"}, "method": {"name": "r²SCAN on a slab, with HSE06 for the band edges that are marked so", "program": "dft", "known_error": "In our tests on ten faces, ionisation energies were on average 0.4 eV off in HSE06 and 0.8 in r²SCAN, and up to 1.1 and 1.7 too low (MgO), and seven faces' affinities 0.3 and 0.4 eV off on average, and up to 0.9 and 1.2; the surface energy is untested."}, "notes": ["The band edges are the crystal's own, and leave out the face's states in the gap.", "The cut leaves half of one plane on each side, and a face that ends in a whole plane can have very different values.", "The cut breaks 7.9 Ba–F (2.71 to 2.89 Å) and 3.9 Te–F (2.14 Å) bonds per nm², besides 3.9 H···O (1.84 Å) hydrogen bonds, for the two new faces together.", "The slab is bare and stoichiometric. A learned potential (PET-OMat) chose its cut and starting positions, from which r²SCAN relaxed it, with its middle held. A reconstruction may have been missed.", "The remaining notes are on the crystal's structure and ground state.", "The gap in r²SCAN is typically 20 to 30% too narrow, by our tests.", "With spin–orbit coupling a gap in r²SCAN is usually too narrow, so it needn't be nearer the real one than the gap without."], "caution": "The crystal's structure or ground state is in some doubt; see the notes after the results.", "values": {"surface_energy_J_per_m2": 0.36, "ionisation_energy_eV": 6.88, "electron_affinity_eV": 1.44, "ionisation_energy_hse06_eV": 7.52, "electron_affinity_hse06_eV": 1.15, "gap_at_face_eV": 4.79, "empty_surface_states_below_conduction_bottom_eV": 0.66, "tensile_surface_stress_averaged_over_directions_N_per_m": 0.8, "outer_atoms_move_out_from_slab_middle_A": {"H": 0.24, "F": 0.45}}, "structure": {"cell": {"a": 8.236, "b": 7.057, "c": 4.697}, "sites": [["Ba", "2a", 0, -0.1439, 0], ["H", "4b", 0.2075, 0.4564, -0.0607], ["Te", "2a", 0, 0.3604, 0.3103], ["O", "4b", 0.1695, 0.5139, 0.1167], ["F", "2a", 0, 0.2376, -0.0657], ["F", "2a", 0, 0.6922, 0.5092], ["F", "4b", 0.1699, 0.1314, 0.3455]], "relaxed_in": "r²SCAN", "starting_structure": "a calculated one from the Open Quantum Materials Database", "slab": {"atoms": 60, "thickness_A": 16.1, "surface_cell": {"a": 4.7, "b": 10.85, "gamma": 90.0}}}, "ground_state": {"method": "r²SCAN", "program": "dft", "energy_above_hull_meV_per_atom": 38, "magnetic_order": "none"}, "notes_on_the_results": {"notes": ["The values leave out spin–orbit coupling, which takes the crystal's gap from 5.45 to 5.26 eV, and can move both band edges.", "The remaining notes are on the crystal's structure and ground state.", "The crystal's relaxation moved far from the starting structure."]}, "run_times": {"this_property": ["The learned potential PET-OMat, first guess at the structure, which DFT may not use (20 atoms): 11 s on 4 vCPUs (Intel Xeon).", "The learned potential PET-OMat, screening and relaxations of candidate slabs, 3 runs (at most 128 atoms): from 3.0 min (1 face) to 14 min (13 faces) on 16 vCPUs (AMD EPYC), summing to 21 min.", "r²SCAN relaxation in a fixed cell, 6 runs (cell with vacuum): from 47 s (60 atoms, 8 k-points, 9 steps) to 95 s (60 atoms, 8 k-points, 13 steps) on 16 vCPUs (Intel Xeon), summing to 7.0 min.", "r²SCAN single point, 7 runs (cell with vacuum): from 14 s (40 atoms, 6 k-points) to 55 s (60 atoms, 15 k-points) on 16 vCPUs (Intel Xeon), summing to 3.8 min.", "r²SCAN single point, 5 runs: from 24 s (20 atoms, 45 k-points) to 58 s (40 atoms, 6 k-points, cell with vacuum) on 4 vCPUs (Intel Xeon), summing to 3.3 min.", "r²SCAN single point with band energies, 3 runs (60 atoms, cell with vacuum): from 64 s (15 k-points, bands at 22 k-points) to 2.0 min (15 k-points, bands at 29 k-points) on 16 vCPUs (Intel Xeon), summing to 4.8 min.", "r²SCAN single point with band energies, 2 runs (20 atoms, bands at 1 k-point): 14 s (24 k-points) and 17 s (45 k-points) on 4 vCPUs (Intel Xeon).", "HSE06 single point with band energies (20 atoms, 24 k-points, bands at 6 k-points): 34 s on 16 vCPUs (Intel Xeon).", "HSE06 single point, 3 runs (40 atoms, 6 k-points, cell with vacuum): 66 to 96 s each on 16 vCPUs (Intel Xeon), summing to 3.9 min.", "Together these used 11 vCPU-hours.", "These runs were for 3 cuts of its faces together."]}}